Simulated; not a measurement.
{"formula": "Sr2Rh3Bi4", "space_group": "Fmmm", "property": "relaxed structure and formation energy", "method": {"name": "r²SCAN+rVV10", "program": "dft", "known_error": "On compounds with a large volume per atom in our tests, it missed measured formation enthalpies by 0.06 eV per atom and volumes by 1.7% on average. Its competing phases and elements may have used any of our builds. Put on one zero, their energies agreed within 0.13 meV per atom in nine of ten, but about one magnetic run in fifty ended in another state."}, "notes": ["A learned potential took the relaxation's first steps, and DFT finished it. No distortion of lower symmetry was looked for, except any that an order of spins or orbitals brings, so the crystal may be unstable against one.", "The hull is built from a list of measured and predicted phases of these elements, in the same method. Most of those were relaxed by a learned potential and then loosely by DFT, which in a few left the potential's cell as it was.", "In our tests the cohesive energies of 22 transition metals missed by 0.4 eV per atom on average, and a compound carries its elements' errors in proportion.", "Without spin–orbit coupling, which lowers free atoms of Tl, Pb, Bi and Po, the cohesive energy is too high.", "The states at the Fermi level are averaged over about 0.1 eV.", "A label such as Rh1 counts that element's sites, in the structure's order.", "The formation energy is relative to fcc Sr (ferromagnetic in r²SCAN+rVV10, unlike the real metal; the moments lower that metal by about 8 meV per Sr atom), fcc Rh and rhombohedral Bi.", "Our list of phases has no other structure of this formula, so none was compared.", "The magnetic orders were compared without spin–orbit coupling, which is strong on Rh, and can change which is lowest."], "caution": "Some of these results are doubtful; see the notes after them.", "values": {"formation_energy_eV_per_atom": -0.497, "energy_above_hull_meV_per_atom": 51, "cohesive_energy_eV_per_atom": 4.0, "band_gap_eV": 0.0, "states_at_fermi_level_per_eV_per_atom": 0.4, "unenhanced_sommerfeld_coefficient_mJ_per_K2_per_mol_of_atoms": 0.95, "density_g_per_cm3": 9.64, "volume_Å3_per_atom": 25.27, "magnetic_order": "ferromagnetic", "kind_of_order_is_decided_in_this_method": false, "net_moment_μB_per_formula_unit": 0.71, "formation_energy_with_spin_orbit_eV_per_atom": -0.471, "band_gap_with_spin_orbit_eV": 0.0, "states_at_fermi_level_with_spin_orbit_per_eV_per_atom": 0.45, "dimensions_of_bonding": 3, "is_polar": false, "nearest_neighbours_Å": {"Rh–Bi": 2.7, "Sr–Rh": 3.49}, "neighbours": {"Sr": "6 Rh (2 at 3.49 and 4 at 3.54 Å), 1 Sr at 3.49 Å and 8 Bi (4 at 3.50, 2 at 3.64 and 2 at 3.65 Å)", "Rh1": "4 Bi at 2.70 Å, 4 Rh at 3.08 Å and 4 Sr at 3.49 Å", "Rh2": "4 Bi at 2.73 Å, 4 Rh (2 at 3.02 and 2 at 3.08 Å) and 4 Sr at 3.54 Å", "Bi": "3 Rh (1 at 2.70 and 2 at 2.73 Å), 4 Bi (1 at 3.45, 1 at 3.47 and 2 at 3.57 Å) and 4 Sr (2 at 3.50, 1 at 3.64 and 1 at 3.65 Å)"}, "lowest_mixture_of_other_formulas": [{"formula": "RhBi", "space_group": "P6_3/mmc", "share_of_atoms": 0.556, "formation_energy_eV_per_atom": -0.202, "structure_is_from": "the Materials Project"}, {"formula": "Sr4Bi3", "space_group": "Pbam", "share_of_atoms": 0.389, "formation_energy_eV_per_atom": -1.121, "structure_is_by_analogy": true}, {"formula": "Rh", "share_of_atoms": 0.056}], "energy_above_that_mixture_meV_per_atom": 51}, "structure": {"cell": {"a": 6.037, "b": 10.732, "c": 14.04}, "sites": [["Sr", "8i", 0, 0, 0.3757], ["Rh", "4a", 0, 0, 0], ["Rh", "8e", 0.25, 0.25, 0], ["Bi", "16m", 0, 0.1616, 0.1474]], "relaxed_in": "r²SCAN+rVV10", "before_relaxation": {"source": "a calculated one from the Alexandria database", "space_group": "Fmmm", "cell": {"a": 6.105, "b": 10.815, "c": 14.215}, "sites": [["Sr", "8i", 0, 0, 0.3771], ["Rh", "4a", 0, 0, 0], ["Rh", "8e", 0.25, 0.25, 0], ["Bi", "16m", 0, 0.1619, 0.1483]]}}, "notes_on_the_results": {"notes": ["The values with spin–orbit coupling rest on a further run, with no atom moved and the spins started along c. All the others leave it out. In our tests on four compounds of Pb, formation energies lay 0.12 eV per atom below measured enthalpies on average without the coupling, and 0.03 below with it. The coupling's change in the states at the Fermi level is only rough, above all near a band's edge, since its tetrahedra aren't corrected for the bands' curvature.", "The Sr₄Bi₃ in the mixture lies 22 meV per atom below a measured form, which is in space group I-43d (COD 4344124).", "The magnetic order is undecided, since the lowest states are too close to rank with confidence. DFT often gives a metal weak moments that the real one lacks, so this one's may not be real."]}, "run_times": {"relaxation_and_ground_state": ["The learned potential PET-MAD, first guess at the structure, which DFT may not use (9 atoms): 17 s on 4 vCPUs (AMD EPYC).", "r²SCAN+rVV10 single point, 2 runs (9 atoms): 9 s (160 k-points, light settings) and 15 s (48 k-points, spin-polarised) on 4 vCPUs (AMD EPYC).", "r²SCAN+rVV10 single point, 12 runs (spin-polarised): from 8 s (9 atoms, 160 k-points, light settings) to 28 s (18 atoms, 240 k-points) on 16 vCPUs, summing to 3.0 min.", "r²SCAN+rVV10 relaxation (9 atoms, 160 k-points, spin-polarised, 7 steps): 24 s on 16 vCPUs (AMD EPYC).", "r²SCAN+rVV10 single point with band energies (9 atoms, 480 k-points, bands at 160 k-points, spin-polarised): 33 s on 16 vCPUs (AMD EPYC).", "r²SCAN+rVV10 single point with density of states (9 atoms, 5×5×5 k-mesh, 10×10×10 k-mesh for the density of states, spin-polarised): 15 s on 16 vCPUs (AMD EPYC).", "r²SCAN+rVV10+SOC single point with density of states (9 atoms, 5×5×5 k-mesh, 10×10×10 k-mesh for the density of states): 55 s on 16 vCPUs (AMD EPYC).", "Together these used 85 vCPU-minutes."]}}